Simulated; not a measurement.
{"formula": "Ca2Sc4As3O2", "space_group": "I4/mmm", "property": "plasma frequency and Fermi velocity", "method": {"name": "r²SCAN", "program": "The DFT code and BoltzTraP2 26.3.1", "known_error": "In our tests on 28 metals, its plasma frequencies missed the measured ones by 13% in the median and were mostly too high, most of all in the magnets Fe and FeSn, at 1.7 and 2.6 times the measured."}, "notes": ["BoltzTraP2 interpolated the bands from 244 irreducible k-points. The sums over the Fermi surface are at 300 K, without spin–orbit coupling. The plasma frequency is Drude's, unscreened. All electrons are taken to have one mean free path λ, which isn't calculated. Correlations that make electrons heavier are left out."], "structure": {"cell": {"a": 4.264, "c": 22.724}, "sites": [["Ca", "4e", 0, 0, 0.3043], ["Sc", "8g", 0, 0.5, 0.0787], ["As", "2a", 0, 0, 0], ["As", "4e", 0, 0, 0.1692], ["O", "4e", 0, 0, 0.4106]], "relaxed_in": "r²SCAN", "starting_structure": "a calculated one from the Alexandria database"}, "values": {"plasma_frequency_eV": 2.6, "rms_fermi_velocity_1e5_m_per_s": 3.61, "resistivity_times_mean_free_path_1e-16_ohm_m2": 28.0, "lowest_plasma_frequency_eV": 0.8, "highest_plasma_frequency_eV": 3.14, "resistivity_times_mean_free_path_along_best_axis_1e-16_ohm_m2": 19.4, "resistivity_times_mean_free_path_along_worst_axis_1e-16_ohm_m2": 262}, "ground_state": {"method": "r²SCAN", "program": "dft", "energy_above_hull_meV_per_atom": 21, "magnetic_order": "none"}, "notes_on_the_results": {"notes": ["The plasma frequency is 3.14 eV in the ab plane and 0.80 along c, with a root mean square of 2.60. On their own k-mesh, these sums have 0.37 states per eV and atom at the Fermi level.", "The resistivity times λ is 19.4 × 10⁻¹⁶ Ω m² in the ab plane and 262 along c, with a harmonic mean of 28.0."]}, "run_times": {"this_property": ["r²SCAN single point with band energies (11 atoms, 243 k-points, bands at 51 k-points): 19 s on 4 vCPUs (AMD EPYC).", "r²SCAN single point with band energies, 4 runs (11 atoms, 243 k-points): from 10 s (bands at 106 k-points) to 15 s (bands at 320 k-points) on 16 vCPUs (AMD EPYC), summing to 46 s.", "BoltzTraP2, band interpolation and Boltzmann transport, 3 runs (11 atoms): from 3 s (5 bands, 51 irreducible k-points) to 4 s (6 bands, 244 irreducible k-points) on 4 vCPUs (AMD EPYC), summing to 10 s.", "Together these used 14 vCPU-minutes."]}}